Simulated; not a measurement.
{"formula": "CsYP2O7", "space_group": "P2_1/c", "property": "orbital make-up of the electronic states", "method": {"name": "r²SCAN, with Löwdin's projections of the states", "program": "our DFT code", "known_error": "In our tests on 61 crystals, our DFT code and VASP agreed within 0.05 eV on a centre and 1 point on a share nine times in ten, but another choice of orbitals often changes a share by 10 to 60% of itself, and typically moves a centre by 0.1 eV, or by 0.3 for an early metal's d and 0.7 for a metal's p."}, "notes": ["Our DFT code projects the states on free atoms' orbitals, made orthogonal by Löwdin's method, and our own script averages over energy, so counts and shares are approximate.", "A shell's centre is the mean energy of the middle 80% of its filled states, over all its element's atoms, and its marks are the means around their 10% and 90% points. Its count includes its share of the bonds, so a formally empty shell has one too.", "What a shell has below the lowest energy that is counted, as in the 2s bands of N, O and F, is left out, so its count can be short.", "Energies are from the valence-band top, and states are counted down to −12 eV, or −17 for Cs 5p. A shell may have gaps between its marks, so its centre is a mean and needn't be a level. Weight in a distant band can pull a mark far out, and the centre too.", "The shares of the highest filled and the lowest empty state are means over any states that are degenerate with them. Those within 0.3 eV can differ, since a flatter band nearby can outweigh that state.", "The empty d shell of Cs isn't projected on, so the other atoms' shares take in part of that weight.", "The d shell of Y is wide enough to take in part of the neighbours' states, so its weight in the filled states can be too high.", "These states are calculated without spin–orbit coupling, which would split Cs 5p.", "The remaining notes are on the crystal's structure and ground state.", "The gap in r²SCAN is typically 20 to 30% too narrow, by our tests."], "caution": "Some of these results are doubtful; see the notes after them.", "structure": {"cell": {"a": 7.927, "b": 10.96, "c": 8.811, "beta": 104.36}, "sites": [["Cs", "4e", 0.1976, 0.1877, 0.0544], ["Y", "4e", 0.2364, 0.5989, 0.2532], ["P", "4e", 0.1305, 0.5977, 0.8214], ["P", "4e", 0.4264, 0.6309, 0.6833], ["O", "4e", 0.0042, 0.5042, 0.728], ["O", "4e", 0.084, 0.7262, 0.7587], ["O", "4e", 0.149, 0.5881, 0.9953], ["O", "4e", 0.319, 0.5633, 0.7938], ["O", "4e", 0.3275, 0.6057, 0.5159], ["O", "4e", 0.395, 0.0716, 0.7722], ["O", "4e", 0.4386, 0.7347, 0.2265]], "relaxed_in": "r²SCAN", "starting_structure": "a calculated one from the Materials Project"}, "values": {"filled_shells": {"Cs 5p": {"electrons_per_atom": 6.0, "centre_eV": -6.01, "lower_mark_eV": -6.2, "upper_mark_eV": -5.1}, "Y 4d": {"electrons_per_atom": 1.1, "centre_eV": -3.35, "lower_mark_eV": -6.3, "upper_mark_eV": -0.8}, "P 3p": {"electrons_per_atom": 1.1, "centre_eV": -4.92, "lower_mark_eV": -8.2, "upper_mark_eV": -2.3}, "O 2p": {"electrons_per_atom": 5.0, "centre_eV": -2.52, "lower_mark_eV": -6.0, "upper_mark_eV": -0.4}}, "shares_within_0.3_eV_of_the_valence_band_top_percent": {"O 2p": 98, "Y 4d": 1, "the rest": 1}, "shares_within_0.3_eV_of_the_conduction_band_bottom_percent": {"O 2p": 2, "Y 4d": 2, "the rest": 96}, "shares_of_the_highest_filled_state_percent": {"O 2p": 98, "the rest": 1}, "shares_of_the_lowest_empty_state_percent": {"Y 4d": 1, "O 2p": 1, "the rest": 98}}, "ground_state": {"method": "r²SCAN", "program": "our DFT code", "energy_above_hull_meV_per_atom": 0, "magnetic_order": "none"}, "notes_on_the_results": {"notes": ["The highest energy at which Cs 5p holds most of the states is −5.88 eV, with no empty range between that and the next filled states.", "The rest of the states lies in shells that aren't named, such as most elements' outer s, or in no orbital, as between the atoms. At the conduction-band bottom it is so large that the named shells are a poor description. Most metals' empty p shells aren't projected on, so their neighbours' counts and shares take in part of that weight."]}, "run_times": {"this_property": ["Our DFT code, r²SCAN single point with density of states (44 atoms, 36 k-points, 280-point k-mesh for the density of states): 2.3 min on 16 vCPUs (AMD EPYC)."]}}